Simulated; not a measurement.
{"formula": "CsRb2Hg2Br7", "space_group": "I4/mmm", "property": "spin–orbit splittings at the band edges", "method": {"name": "r²SCAN with spin–orbit coupling", "program": "dft", "known_error": "In our tests on 11 semiconductors with no atom heavier than tellurium, r²SCAN's split-off energies were typically 5% under the measured ones (in Carrier and Wei, arXiv:cond-mat/0403409), while its gaps are usually too narrow, and its spin splittings have had only one test against measurement (Sakano et al., arXiv:1205.3005)."}, "notes": ["The bands, and so the gap, were made self-consistent with spin–orbit coupling, with no atom moved.", "The crystal has an inversion, which with time reversal keeps every level twofold, so no band's spins are split.", "Coordinates of k are in the reciprocal axes of the conventional cell."], "caution": "The crystal's structure or ground state is in some doubt; see the notes after the results.", "values": {"r²SCAN_gap_without_the_coupling_eV": 0.32, "r²SCAN_gap_with_the_coupling_eV": 0.27, "valence_top_at": "near k = (0.5, 0.5, 0.17)", "conduction_bottom_at": "Γ", "valence_spin_splitting_meV": 0, "valence_spin_splitting_coefficient_α_eV_Å": 0, "conduction_spin_splitting_meV": 0, "conduction_spin_splitting_coefficient_α_eV_Å": 0}, "structure": {"cell": {"a": 5.558, "c": 27.622}, "sites": [["Cs", "2a", 0, 0, 0], ["Rb", "4e", 0, 0, 0.1773], ["Hg", "4e", 0, 0, 0.3976], ["Br", "2b", 0, 0, 0.5], ["Br", "4e", 0, 0, 0.2995], ["Br", "8g", 0, 0.5, 0.0967]], "relaxed_in": "r²SCAN+rVV10", "starting_structure": "a calculated one from the Alexandria database"}, "ground_state": {"method": "r²SCAN+rVV10", "program": "dft", "energy_above_hull_meV_per_atom": 24, "magnetic_order": "none"}, "notes_on_the_results": {"notes": ["Without the coupling, the valence edge at the zone-boundary point k = (0.5, 0.5, 0.5) has three levels within 142 meV. With it, the second pair of levels there lies 16 meV lower than the first, and the third 145 meV lower. The closest fit to one threefold level has a split-off energy of 19 meV. That doesn't count as a value, since unrelated levels can fit so small an energy by chance.", "Without the coupling, the conduction edge isn't a threefold level that lies clear of the other bands, so it gets no split-off energy.", "The remaining notes are on the crystal's structure and ground state.", "In r²SCAN+rVV10, a gap as narrow as this crystal's is often half the real one, or less."]}, "run_times": {"this_property": ["r²SCAN single point, 2 runs (12 atoms): 12 s (25 k-points) and 20 s (100 k-points) on 4 vCPUs (Intel Xeon).", "r²SCAN single point with band energies (12 atoms, 64 k-points, bands at 46 k-points): 8 s on 16 vCPUs (Intel Xeon).", "r²SCAN single point with band energies (12 atoms, 64 k-points, bands at 16 k-points): 22 s on 4 vCPUs (Intel Xeon).", "r²SCAN+SOC single point with band energies (12 atoms, 49 k-points, with a search for the band edges over many further k-points): 13 s on 16 vCPUs (Intel Xeon).", "Together these used 9.2 vCPU-minutes."]}}